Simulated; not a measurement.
{"formula": "Ti2V2Ir", "space_group": "I4/mmm", "property": "relaxed structure and formation energy", "method": {"name": "r²SCAN", "program": "dft", "known_error": "On magnetic metals in our tests, it missed measured formation enthalpies by 0.08 eV per atom and volumes by 2% on average. Its competing phases and elements may have used any of our builds. Put on one zero, their energies agreed within 0.13 meV per atom in nine of ten, but about one magnetic run in fifty ended in another state."}, "notes": ["A learned potential took the relaxation's first steps, and DFT finished it. No distortion of lower symmetry was looked for, except any that an order of spins or orbitals brings, so the crystal may be unstable against one.", "The values with spin–orbit coupling rest on a further run, with no atom moved and the spins started along c. All the others leave it out.", "The hull is built from a list of measured and predicted phases of these elements, in the same method. Most of those were relaxed by a learned potential and then loosely by DFT, which in a few left the potential's cell as it was.", "In our tests the cohesive energies of 22 transition metals missed by 0.4 eV per atom on average, and a compound carries its elements' errors in proportion.", "The states at the Fermi level are averaged over about 0.1 eV.", "The formation energy is relative to ω-Ti (lower in r²SCAN than its usual form), bcc V and fcc Ir.", "Our list of phases has no other structure of this formula, so none was compared."], "caution": "Some of these results are doubtful; see the notes after them.", "values": {"formation_energy_eV_per_atom": -0.479, "energy_above_hull_meV_per_atom": 54, "cohesive_energy_eV_per_atom": 5.65, "band_gap_eV": 0.0, "states_at_fermi_level_per_eV_per_atom": 0.8, "unenhanced_sommerfeld_coefficient_mJ_per_K2_per_mol_of_atoms": 1.87, "density_g_per_cm3": 8.86, "volume_Å3_per_atom": 14.61, "magnetic_order": "antiferromagnetic", "kind_of_order_is_decided_in_this_method": true, "net_moment_μB_per_formula_unit": 0.0, "formation_energy_with_spin_orbit_eV_per_atom": -0.477, "band_gap_with_spin_orbit_eV": 0.0, "states_at_fermi_level_with_spin_orbit_per_eV_per_atom": 0.79, "dimensions_of_bonding": 3, "is_polar": false, "nearest_neighbours_Å": {"V–V": 2.56, "Ti–Ir": 2.69}, "neighbours": {"Ti": "4 Ir at 2.69 Å, 5 V (4 at 2.70 and 1 at 2.96 Å) and 5 Ti (4 at 3.08 and 1 at 3.16 Å)", "V": "8 V (4 at 2.56 and 4 at 3.08 Å), 5 Ti (4 at 2.70 and 1 at 2.96 Å) and 1 Ir at 3.18 Å", "Ir": "8 Ti at 2.69 Å, 4 Ir at 3.08 Å and 2 V at 3.18 Å"}, "lowest_mixture_of_other_formulas": [{"formula": "Ti2VIr", "space_group": "Fm-3m", "share_of_atoms": 0.8, "formation_energy_eV_per_atom": -0.667, "structure_is_from": "the Materials Project"}, {"formula": "V", "share_of_atoms": 0.2}], "energy_above_that_mixture_meV_per_atom": 54}, "structure": {"cell": {"a": 3.076, "c": 15.436}, "sites": [["Ti", "4e", 0, 0, 0.3975], ["V", "4e", 0, 0, 0.206], ["Ir", "2a", 0, 0, 0]], "relaxed_in": "r²SCAN", "before_relaxation": {"source": "a calculated one from the Alexandria database", "space_group": "I4/mmm", "cell": {"a": 3.064, "c": 15.597}, "sites": [["Ti", "4e", 0, 0, 0.3969], ["V", "4e", 0, 0, 0.2065], ["Ir", "2a", 0, 0, 0]]}}, "notes_on_the_results": {"notes": ["DFT often gives a metal weak moments that the real one lacks, so this one's may not be real.", "In its magnetic order, a distortion strains the crystal by up to 0.6%, which is averaged out in the structure that is given."]}, "run_times": {"relaxation_and_ground_state": ["The learned potential PET-OMat, first guess at the structure, which DFT may not use (5 atoms): 6 s on 4 vCPUs (Intel Xeon).", "r²SCAN single point, 13 runs: from 6 s (5 atoms, 512 k-points, light settings) to 26 s (10 atoms, 256 k-points, spin-polarised, light settings) on 4 vCPUs (AMD EPYC), summing to 2.9 min.", "r²SCAN single point, 2 runs (10 atoms, spin-polarised): 17 s (288 k-points, light settings) and 23 s (800 k-points) on 16 vCPUs (AMD EPYC).", "r²SCAN relaxation, 2 runs (5 atoms, 576 k-points, 6 steps): 14 to 18 s each on 4 vCPUs (AMD EPYC).", "r²SCAN relaxation, 3 runs: from 8 s (5 atoms, 1,600 k-points, 4 steps) to 37 s (10 atoms, 800 k-points, spin-polarised, 4 steps) on 16 vCPUs (AMD EPYC), summing to 74 s.", "r²SCAN single point with band energies (10 atoms, 800 k-points, bands at 286 k-points, spin-polarised): 43 s on 16 vCPUs (AMD EPYC).", "r²SCAN single point with density of states (10 atoms, 189 k-points, 1,512-point k-mesh for the density of states, spin-polarised): 16 s on 16 vCPUs (AMD EPYC).", "r²SCAN+SOC single point with density of states (10 atoms, 189 k-points, 1,512-point k-mesh for the density of states): 60 s on 16 vCPUs (AMD EPYC).", "Together these used 76 vCPU-minutes."]}}